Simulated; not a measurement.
{"series": "Loss of F from IrFₙ as a radical, in the gas", "what_changes": "the number of ligands, n", "about": "These values are gathered from the members' own records, and the series may have further members that aren't given here. A pair of members is compared in the methods that have both. The methods disagree on it if two put it in opposite orders, each by more than any stated margin, and it's otherwise too close to tell if one is within that margin. Signs are counted likewise. A percentage is null where the mean size is within the margin. Agreement between methods doesn't show that they're right.", "quantities": [{"quantity": "the reaction's enthalpy at 298 K, in kJ/mol", "methods_and_checks": ["Single points, in Gaussian bases, on PBE0-D3(BJ) structures, with shared vibrational and spin–orbit terms. CCSD(T) is in a triple-zeta basis, with MP2's correction to quadruple zeta. A member may never have been made. The check that follows covers only the members that are marked as within it. On 30 measured transition metals' bond enthalpies (nearly all to F, Cl or methyl, and none of them to Zr or Hf), ωB97M-V is off by a mean of 18 kJ/mol (4.8%), and passes the marks that were set beforehand."], "members": [{"member": "IrF6", "ωB97M-V": 284.7, "PBE0-D3(BJ)": 306.8, "r²SCAN-D4": 362.8, "ωB97M(2)": 296.6, "CCSD(T)": 293.0}, {"member": "IrF5", "ωB97M-V": 170.6, "PBE0-D3(BJ)": 174.8, "r²SCAN-D4": 199.7, "ωB97M(2)": 180.8, "CCSD(T)": 163.5}, {"member": "IrF4", "note": "The DFT code warned of IrF3 in CCSD(T) (reference not lowest), so that method's value is less sure.", "ωB97M-V": 372.7, "PBE0-D3(BJ)": 382.1, "r²SCAN-D4": 422.4, "ωB97M(2)": 375.8, "CCSD(T)": 374.2}, {"member": "IrF3", "note": "The DFT code warned of IrF3 in CCSD(T) (reference not lowest), so that method's value is less sure.", "ωB97M-V": 293.1, "PBE0-D3(BJ)": 301.8, "r²SCAN-D4": 325.5, "ωB97M(2)": 302.2, "CCSD(T)": 291.9}, {"member": "IrF2", "note": "IrF has a degenerate ground state, whose spin–orbit lowering (about 65 kJ/mol to first order) is treated only roughly, and may be missed in part or wholly. Every method shares that error. The DFT code warned of IrF in CCSD(T) (reference not lowest), so that method's value is less sure.", "ωB97M-V": 492.3, "PBE0-D3(BJ)": 486.2, "r²SCAN-D4": 504.1, "ωB97M(2)": 494.7, "CCSD(T)": 486.4}, {"member": "IrF", "note": "IrF has a degenerate ground state, whose spin–orbit lowering (about 65 kJ/mol to first order) is treated only roughly, and may be missed in part or wholly. Every method shares that error. Ir has a degenerate ground state, whose spin–orbit lowering (about 64 kJ/mol to first order) is treated only roughly, and may be missed in part or wholly. Every method shares that error. The DFT code warned of IrF in CCSD(T) (reference not lowest), so that method's value is less sure.", "ωB97M-V": 378.2, "PBE0-D3(BJ)": 367.7, "r²SCAN-D4": 398.6, "ωB97M(2)": 375.5, "CCSD(T)": 356.3}], "agreement": {"margin": 4.0, "all methods": {"on_each_member's_sign": {"agree": 6, "disagree": 0}, "on_each_pair's_order": {"agree": 13, "disagree": 2}}, "PBE0-D3(BJ) against ωB97M-V": {"on_each_member's_sign": {"agree": 6, "disagree": 0}, "on_each_pair's_order": {"agree": 13, "disagree": 2}, "mean_difference": 4.63, "mean_absolute_difference_as_percent_of_the_mean_size": 3.1, "mean_absolute_difference_in_changes_between_members_as_percent_of_their_mean_size": 10.9}, "r²SCAN-D4 against ωB97M-V": {"on_each_member's_sign": {"agree": 6, "disagree": 0}, "on_each_pair's_order": {"agree": 13, "disagree": 2}, "mean_difference": 36.9, "mean_absolute_difference_as_percent_of_the_mean_size": 11.1, "mean_absolute_difference_in_changes_between_members_as_percent_of_their_mean_size": 21.5}, "ωB97M(2) against ωB97M-V": {"on_each_member's_sign": {"agree": 6, "disagree": 0}, "on_each_pair's_order": {"agree": 14, "disagree": 0, "too_close_to_tell": 1}, "mean_difference": 5.67, "mean_absolute_difference_as_percent_of_the_mean_size": 2.0, "mean_absolute_difference_in_changes_between_members_as_percent_of_their_mean_size": 5.2}, "CCSD(T) against ωB97M-V": {"on_each_member's_sign": {"agree": 6, "disagree": 0}, "on_each_pair's_order": {"agree": 13, "disagree": 1, "too_close_to_tell": 1}, "mean_difference": -4.38, "mean_absolute_difference_as_percent_of_the_mean_size": 2.3, "mean_absolute_difference_in_changes_between_members_as_percent_of_their_mean_size": 9.2}}}, {"quantity": "the length of the bond that breaks, in Å", "methods_and_checks": ["Relaxed in PBE0-D3(BJ), in the DFT code. On 33 measured gas-phase bond lengths, PBE0-D3(BJ) is off by a mean of 0.009 Å (0.5%), and passes the marks that were set beforehand."], "members": [{"member": "IrF6", "PBE0-D3(BJ)": 1.831}, {"member": "IrF5", "PBE0-D3(BJ)": 1.877}, {"member": "IrF4", "PBE0-D3(BJ)": 1.83}, {"member": "IrF3", "PBE0-D3(BJ)": 1.843}, {"member": "IrF2", "PBE0-D3(BJ)": 1.836}, {"member": "IrF", "PBE0-D3(BJ)": 1.833}]}]}